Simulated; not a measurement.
{"formula": "K3NaW2O8", "space_group": "C2/c", "property": "lattice thermal conductivity", "of": {"temperature_K": 300}, "method": {"name": "the phonons' Boltzmann equation with three-phonon, four-phonon and isotope scattering, and wave-like tunnelling between branches, on forces from r²SCAN", "program": "The DFT code, phono3py 4.13 and FourPhonon 1.3, with our own scripts for the force constants", "known_error": "In our tests near 300 K, some in PBEsol, crystals that were too anharmonic for this method or had imaginary modes came out at 0.3 to 4 times the measured value."}, "notes": ["An element's sites are numbered in the order in which the structure lists them.", "Wavevectors q are in the reciprocal axes of the conventional cell.", "The values leave out spin–orbit coupling.", "The remaining notes are on the crystal's structure and ground state.", "In a wide-gap oxide of Ti, V, Nb, Ta, Mo or W, the gap in r²SCAN is typically 0 to 15% below the measured edge of absorption, by our tests."], "caution": "Some of these results are doubtful; see the notes after them.", "structure": {"cell": {"a": 10.406, "b": 6.04, "c": 15.212, "beta": 90.62}, "sites": [["K", "4e", 0, 0.066, 0.25], ["K", "8f", 0.173, 0.4726, 0.9155], ["Na", "4a", 0, 0, 0], ["W", "8f", 0.1613, 0.4751, 0.6391], ["O", "8f", 0.0721, 0.2257, 0.6243], ["O", "8f", 0.0795, 0.3111, 0.0801], ["O", "8f", 0.1759, 0.4401, 0.2505], ["O", "8f", 0.1858, 0.0529, 0.4116]], "relaxed_in": "r²SCAN", "starting_structure": "a measured one from the Crystallography Open Database"}, "values": {"conductivity_W_per_m_K": null}, "ground_state": {"method": "r²SCAN", "program": "dft", "energy_above_hull_meV_per_atom": 4, "magnetic_order": "none"}, "notes_on_the_results": {"notes": ["The conductivity isn't settled, since the calculation gives its phonons a mean width of 30.8% of their frequencies, counting none as over 100%, which is too wide for the method, whose limit is 8%. That width may be the method's error, since the crystal has stiff bonds, with phonons up to 949 cm⁻¹, and where such bonds swing, as in a molecular ion, this method can overstate four-phonon scattering. Without four-phonon scattering, whose calculated rates are unsure once they are so high, the mean width would be 7.2%. The fitted force constants give no imaginary phonon.", "The solution itself came to 0.49 W/(m K), as a mean over directions. That and the figures below may be far off, and count as no values. In our tests, crystals that were too anharmonic mostly came out at 0.4 to 0.9 times their measured conductivities, but CuI at 4 times. The force constants were fitted to the forces in 70 randomly displaced supercells, with Born charges found by perturbation theory with r²SCAN.", "By direction, the solution came to 0.48 W/(m K) along a, 0.49 along b and 0.50 along c, and its principal values are 0.46, 0.49 and 0.52. The lowest lies 32° from the normal to b and c.", "The heat capacity is 1.95 MJ/(m³ K). In displacements as large as classical thermal motion's, the cubic forces are 16% of the harmonic ones. The strongest bonds set that figure, which says little of a loosely held atom. Over all the modes, most of which carry little heat, the phonons' widths are on average 30.8% of their frequencies, and would be 7.2% without four-phonon scattering. Four-phonon collisions make 66% of the scattering of those that carry the heat.", "Half of the heat is carried by phonons below 41 cm⁻¹, and nine tenths below 331, in a spectrum that reaches 949 and whose widest gap runs from 363 to 826. Half is carried by free paths of over 0.47 nm, in modes that hold 2.1% of the heat capacity. Half is carried by phonons that are faster than 1.4 km/s, and half by those that live longer than 0.54 ps. These medians follow whichever modes still carry the heat, so more scattering can raise them.", "By frequency, in steps of 50 cm⁻¹ from zero, the shares of the heat are 56, 15, 6, 4, 1, 2 and 12%, with 5% above 350. By branch, counted from the lowest at each wavevector, the first 6 carry 15, 17, 7, 8, 8 and 3%, and the other 78 together 42%.", "These are the 8 modes with the largest shares of the heat on this mesh of 210 wavevectors, each with its number of equivalent wavevectors, its frequency, speed and lifetime, and their joint share: branch 2 at q = (1/5, 0, 0), ×2, 14 cm⁻¹, 2.1 km/s, 5.0 ps, 3.2%; branch 2 at q = (0, 1/7, 0), ×2, 16 cm⁻¹, 2.0 km/s, 3.3 ps, 2.6%; branch 1 at q = (1/5, 0, 0), ×2, 11 cm⁻¹, 1.8 km/s, 5.1 ps, 2.4%; branch 5 at q = (0, 0, 1/3), ×2, 30 cm⁻¹, 3.6 km/s, 0.88 ps, 2.2%; branch 2 at q = (0, 0, 1/3), ×2, 13 cm⁻¹, 1.9 km/s, 2.8 ps, 1.9%; branch 1 at q = (1/5, 0, 1/3), ×2, 17 cm⁻¹, 1.7 km/s, 3.8 ps, 1.7%; branch 2 at q = (1/5, 1/7, 0), ×4, 18 cm⁻¹, 1.6 km/s, 2.2 ps, 1.6%; branch 4 at q = (1/5, 1/7, 0), ×4, 34 cm⁻¹, 2.7 km/s, 0.72 ps, 1.6%. The modes nearest Γ also stand for the longer waves that the mesh misses, so their shares, and those of the lowest frequencies, depend on the mesh. The four-phonon rates are sampled at random, so the lifetime and share of a mode that is scattered mostly that way can be far off.", "It would be 51% higher without four-phonon scattering, the same with one isotope of each element, and the same by relaxation times, which treat every collision as resisting the flow. Tunnelling between modes gives 82% of it, or 0.40 W/(m K), which is left out of the shares of the heat above. Our own correction for the longest sound waves, which phono3py's mesh samples poorly, gives 2% of the conductivity. In grains of 100 nm, whose walls scatter every phonon, it is 0.49 W/(m K), or 100% as much. That includes 0.40 W/(m K) of tunnelling, which was calculated again with the walls' scattering added to the modes' widths. Of the heat in those grains, tunnelling aside, half is carried below 42 cm⁻¹ and nine tenths below 332, and the lowest three branches carry 38%. With tunnelling, the conductivity within such a grain is 0.47 W/(m K) along a, 0.49 along b and 0.50 along c. Tunnelling isn't calculated again for the mean values without four-phonon scattering and with one isotope of each element, but is held at 0.40 W/(m K).", "By the fitted force constants, the lowest optical mode at Γ is 28 cm⁻¹, moving the atoms mostly along a, with 58% of its kinetic energy on W, 22% on O and 16% on K (16% on K2); and the lowest mode of the waves that double the cell, at q = (0, 0, 1/2), is 17 cm⁻¹, moving the atoms mostly along a, with 58% of its kinetic energy on W, 21% on O and 18% on K (13% on K2). Under 40 cm⁻¹ the fit can be off by tens of cm⁻¹, and can hide a weak instability. A mode can be low because its atoms are heavy, so these shares needn't show which atom is held most loosely.", "At 300 K its phonons are strongly damped. Heat then also shifts their frequencies, which is left out, and can change the value by a third or more. The widths and the four-phonon share may be too high, and the conductivity too low, since the crystal has stiff bonds, with phonons up to 949 cm⁻¹, and where such bonds swing, as in a molecular ion, this method can overstate four-phonon scattering.", "A separate calculation of its harmonic spectrum, by frozen waves, found no imaginary mode at its own wavevectors."]}, "run_times": {"this_property": ["Drawing of randomly displaced supercells: 3 s on 4 vCPUs (AMD EPYC).", "r²SCAN single point, 74 runs: from 7 s (84 atoms, 2 k-points) to 42 s (140 atoms, 6 k-points) on 16 vCPUs (AMD EPYC), summing to 21 min.", "r²SCAN DFPT permittivity and Born charges with their ground state (28 atoms, 24 k-points, further k-points of its own for the field's response): 22 s on 16 vCPUs (AMD EPYC).", "phono3py and FourPhonon, phonon Boltzmann transport with three-phonon scattering and randomly sampled four-phonon processes, after a fit of force constants to given forces (28 atoms, 210 three-phonon q-points): 9.7 min on 16 vCPUs (AMD EPYC).", "Together these used 8.2 vCPU-hours."]}}